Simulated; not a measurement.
{"material": "A free film of monoclinic (P2₁/c) HfO2 with (111) faces, 5 layers of cations thick, at +1.5% biaxial strain, bare", "series": ["A free film of monoclinic (P2₁/c) HfO2 with (111) faces, 5 layers of cations thick, bare. What changes is the strain.", "A free film of HfO2 with faces that come from the fluorite cube's {111}, 5 layers of cations thick, at +1.5% biaxial strain, bare. What changes is the phase and its face.", "A free film of a compound in the phase monoclinic (P2₁/c) with (111) faces, 5 layers of cations thick, at +1.5% biaxial strain, bare. What changes is the compound."], "method": "Plane-wave PAW DFT in VASP 6.6.1, with static nuclei and a 600 eV cutoff, on a neutral periodic film of Hf20O40 with 14 Å of vacuum and a dipole correction. It was cut from the crystal's r²SCAN+rVV10 structure (indexed on a cell of 5.087, 5.183 and 5.249 Å at 90.0°, 99.3° and 90.0°), with a face of 7.371 × 7.487 Å at 114.9°. Energies are on a 1×2 k-mesh that is shifted off Γ. Levels are on a 2×2 one with Γ, which can miss a band's edge, and so are HSE06's energies, as differences from r²SCAN+rVV10's. One-shot HSE06 is HSE06's energy and levels on r²SCAN+rVV10's orbitals, without self-consistency. There is no vibrational energy, substrate or electrode. The learned potential PET-MAD, with an electrostatic term of ours, relaxed 277 arrangements of a face on 1 cut between the layers of cations, with the inside held, and then 10 whole films. It also relaxed 3 starts made from the forms that like films take at another thickness or strain, in a smaller cell or in a like compound. With steps from PET-MAD, r²SCAN+rVV10 relaxed 1 structure. No larger cell was searched, and no other phase unless this film or a like one fell into it. Every atom was free, with no symmetry. The other functionals' values are single points on that structure and on its crystal's. By our own marks, a film keeps its phase if at most a twentieth of its middle layers' bonds break, as few are new, and as vectors they lie within 0.42 Å of the crystal's on average. A bond that moves by over 1.2 Å counts as broken.", "known_errors": ["r²SCAN+rVV10's bare surface energies, as means over Wulff shapes, against 17 measured on oxides, nearly all by calorimetry on powders: 28% off on average (our mark is 25%), and 7 are too large in size; the changes between them are 79% off (mark 50%), and 37 of 49 go the right way. This missed our marks. The measurements disagree too: monoclinic ZrO2 has 3.45 J/m² by its heat of solution (Radha et al., 2009), and 1.93 by that of adsorbing water (Drazin and Castro, 2015).", "r²SCAN+rVV10's shifts of the outer atoms, against 18 from diffraction on TiO2, Al2O3, MgO and ZnO: 64% off on average (our mark is 40%), and 12 are too large in size; 16 of 18 have the right sign. This missed our marks.", "The crystals' ionisation energies in HSE06, one-shot or self-consistent, against 9 from photoemission on oxides and GaN: 7% off on average (our mark is 10%), and 3 are too large in size; the changes between them are 71% off (mark 50%), and 24 of 27 go the right way. This missed our marks.", "A search with twice the effort, from another seed, found a lower form, by over 0.02 J/m², in 0 of 40 bare films that keep their phase. The largest gain was 0.00 J/m², or 0% of their mean surface energy.", "The records give the forms so found, but a film with no such start may have missed as much.", "In PBEsol, Quantum ESPRESSO's energies for each area differ from VASP's by 1.1% on average, in 82 of our bare films.", "On average over the 348 of our bare HfO2 films that had both, one-shot HSE06 differs from self-consistent HSE06 by 0.3% in the energy for each area, +0.05 eV (+0.6%) in the ionisation energy and +0.13 eV (+2.5%) in the gap.", "Another code, our DFT code, with its own PAW files, puts the polar, antipolar and tetragonal crystals' r²SCAN+rVV10 energies over the monoclinic's within 2.1 meV per cation of VASP's, and within 3.5%."], "thickness_at_the_crystal's_density_nm": 1.39, "r²SCAN+rVV10_phase": "Of the 56 bonds that its middle has as cut, it has broken 0, and it has made 0 new. As vectors they lie 0.04 Å from the crystal's. The coordination there is 6.7. So it keeps its phase.", "energies": {"about": "The film's energy over that of its crystal under the same strain, for the area of its two faces, so it's their mean.", "surface_energy_J_per_m2": {"r²SCAN+rVV10": 1.78, "r²SCAN": 1.546, "PBEsol": 1.457, "LDA": 1.695, "one-shot HSE06": 1.415, "spread_as_percent_of_the_main_value": 21}, "the_compound's_usual_phase": "monoclinic (P2₁/c)", "the_film's_energy_over_that_phase's_crystal_meV_per_cation": {"r²SCAN+rVV10": 572.8, "r²SCAN": 492.8, "PBEsol": 468.5, "LDA": 560.1, "one-shot HSE06": 453.1}, "its_own_crystal's_part_of_that_meV_per_cation": {"r²SCAN+rVV10": 16.6, "r²SCAN": 9.9, "PBEsol": 13.2, "LDA": 30.3, "one-shot HSE06": 11.1}}, "r²SCAN+rVV10_stress": {"about": "The film's stress beyond its crystal's, as the mean of its two faces. It's positive where a face would shrink, and x is along the cell's first axis.", "surface_stress_N_per_m": {"xx": 4.51, "yy": 2.32, "xy": -1.13}, "the_crystal's_own_GPa": {"xx": 6.01, "yy": 4.15, "xy": -0.72}}, "levels_eV": {"the_top's_vacuum_over_the_bottom's": {"r²SCAN+rVV10": 0.0, "r²SCAN": 0.0, "PBEsol": 0.0, "LDA": 0.0}, "about_the_edges": "Against the vacuum beside each face. The film's own edges are its last filled and first empty levels, wherever in the film they lie. The crystal's edges are those of the bulk, placed by the mean potential at the middle layers' cations, so they leave out surface states and confinement.", "the_film's_own_edges": {"r²SCAN+rVV10": {"top": {"ionisation_energy": 7.09, "electron_affinity": 2.57}, "bottom": {"ionisation_energy": 7.09, "electron_affinity": 2.57}, "gap": 4.52}, "one-shot HSE06": {"top": {"ionisation_energy": 7.84, "electron_affinity": 2.1}, "bottom": {"ionisation_energy": 7.84, "electron_affinity": 2.1}, "gap": 5.74}}, "the_crystal's_edges": {"r²SCAN+rVV10": {"top": {"ionisation_energy": 7.23, "electron_affinity": 2.76}, "bottom": {"ionisation_energy": 7.23, "electron_affinity": 2.76}, "gap": 4.47}, "one-shot HSE06": {"top": {"ionisation_energy": 7.96, "electron_affinity": 2.29}, "bottom": {"ionisation_energy": 7.96, "electron_affinity": 2.29}, "gap": 5.67}}}, "r²SCAN+rVV10_structure": {"about": "Coordinations are Hoppe's effective ones, with their weighted bond lengths. An anion's charge is Bader's, with its hydrogens'. A face's anions are those down to 1.2 Å under its outer layer of cations.", "space_group_within_0.05_A": "P-1", "its_cut_leaves_two_like_faces": true, "the_crystal": {"coordination": 6.7, "bond_A": 2.133, "bader_charge_e": 2.66, "anions": ["4 O on 3 cations at 2.08 Å, -1.30 e", "4 O on 4 cations at 2.20 Å, -1.36 e"]}, "layers_of_cations_from_the_top": {"coordination": [5.5, 6.7, 6.7, 6.7, 5.5], "bond_A": [2.105, 2.131, 2.132, 2.131, 2.105], "bader_charge_e": [2.62, 2.66, 2.65, 2.66, 2.62]}, "spacings_between_them_A": [2.766, 2.782, 2.782, 2.766], "their_changes_from_the_crystal's_percent": [-0.4, 0.1, 0.1, -0.4], "each_face's_anions_and_any_foreign_ones_inside": {"top": ["2 O on 2 cations at 2.00 Å, -1.26 e", "4 O on 3 cations at 2.15 Å, -1.33 e", "2 O on 4 cations at 2.21 Å, -1.34 e"], "bottom": ["2 O on 2 cations at 2.00 Å, -1.26 e", "4 O on 3 cations at 2.15 Å, -1.33 e", "2 O on 4 cations at 2.21 Å, -1.34 e"]}, "cell_A": [[7.371, 0.0, 0.0], [-3.151, 6.792, 0.0], [0.0, 0.0, 27.3]], "fractional_positions": {"O": "0.3506 0.2421 0.7430; 0.0012 0.3482 0.7331; 0.5517 0.9738 0.7309; 0.9787 0.8415 0.7240; 0.2031 0.6704 0.6850; 0.6029 0.5375 0.6842; 0.1361 0.1603 0.6663; 0.7771 0.2636 0.6616; 0.7273 0.9081 0.6426; 0.3689 0.0064 0.6355; 0.9163 0.6405 0.6270; 0.3228 0.4943 0.6207; 0.5525 0.3287 0.5828; 0.9571 0.1786 0.5762; 0.5020 0.8201 0.5691; 0.1516 0.9191 0.5602; 0.0798 0.5596 0.5423; 0.7305 0.6640 0.5345; 0.2763 0.3081 0.5234; 0.6797 0.1577 0.5184; 0.9154 0.9863 0.4816; 0.3188 0.8359 0.4766; 0.8646 0.4800 0.4655; 0.5152 0.5844 0.4577; 0.4435 0.2249 0.4398; 0.0930 0.3238 0.4309; 0.6379 0.9653 0.4238; 0.0426 0.8153 0.4172; 0.2722 0.6497 0.3793; 0.6787 0.5037 0.3730; 0.2261 0.1376 0.3645; 0.8676 0.2359 0.3574; 0.8181 0.8805 0.3384; 0.4590 0.9838 0.3337; 0.9920 0.6065 0.3158; 0.3919 0.4736 0.3150; 0.6163 0.3026 0.2760; 0.0434 0.1704 0.2691; 0.5938 0.7959 0.2669; 0.2444 0.9019 0.2570", "Hf": "0.2909 0.9907 0.7093; 0.8266 0.0568 0.7064; 0.2879 0.4232 0.6999; 0.8871 0.5423 0.6971; 0.6388 0.6402 0.6103; 0.2099 0.7137 0.6050; 0.6699 0.1145 0.5985; 0.2315 0.1823 0.5937; 0.9999 0.3011 0.5056; 0.5669 0.3761 0.5028; 0.0282 0.7679 0.4971; 0.5952 0.8428 0.4944; 0.3635 0.9617 0.4063; 0.9251 0.0294 0.4014; 0.3851 0.4303 0.3950; 0.9562 0.5038 0.3897; 0.7079 0.6017 0.3029; 0.3071 0.7208 0.3001; 0.7685 0.0873 0.2936; 0.3041 0.1533 0.2906"}}, "run_times": ["a crystal's r²SCAN+rVV10 relaxation in VASP, with steps from PET-MAD (12 atoms): 473 s on 16 vCPUs (AMD EPYC).", "a crystal's r²SCAN+rVV10 relaxation in VASP, with steps from PET-MAD (12 atoms): 637 s on 8 vCPUs (AMD EPYC).", "a search of the faces with the learned potential PET-MAD, 2 runs (60 atoms): 188 to 315 s each on 16 vCPUs (AMD EPYC).", "a film's r²SCAN+rVV10 relaxation in VASP, with steps from PET-MAD (60 atoms): 539 s on 16 vCPUs (AMD EPYC).", "relaxations with the learned potential PET-MAD (60 atoms): 56 s on 8 vCPUs (AMD EPYC).", "a film's single points in VASP, in r²SCAN+rVV10, r²SCAN, PBEsol and the LDA, with Bader's charges by critic2 (60 atoms): 804 s on 16 vCPUs (Intel Xeon).", "a film's one-shot HSE06 single point in VASP, after one in r²SCAN+rVV10 (60 atoms): 1,498 s on 16 vCPUs (Intel Xeon).", "a crystal's single points in VASP, in r²SCAN+rVV10, r²SCAN, PBEsol and the LDA, with Bader's charges by critic2, 2 runs (12 atoms): 186 to 330 s each on 8 vCPUs (AMD EPYC).", "a crystal's one-shot HSE06 single point in VASP, after one in r²SCAN+rVV10, 3 runs (12 atoms): 135 to 345 s each on 8 vCPUs (AMD EPYC).", "a crystal's single points in VASP, in r²SCAN+rVV10, r²SCAN, PBEsol and the LDA, with Bader's charges by critic2 (12 atoms): 176 s on 16 vCPUs (AMD EPYC)."]}